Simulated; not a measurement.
{"formula": "V2Co3Ni3", "space_group": "Pmmm", "property": "electric field gradients and quadrupole couplings", "method": {"name": "r²SCAN", "program": "our DFT code", "known_error": "In our tests on 74 crystals, none a known magnet or with a U, 83 quadrupole couplings lay typically 10% from the measured ones, but small ones can be far off, and in four salts with nearly degenerate d orbitals Fe's Mössbauer splittings were mostly 1.6 to 3 times too large."}, "notes": ["The gradients are for atoms at rest. Vzz is the tensor's principal value of largest size. A coupling is the size of eQVzz/h, for the isotope's tabulated quadrupole moment Q (Stone, IAEA, INDC(NDS)-0833, 2021). A site's number counts its element's sites in the structure's order.", "The gradients are those of the magnetic state, whose order, uneven filling of the orbitals or slight distortion can give a site a gradient or an asymmetry that the structure's symmetry forbids. Where it makes a site's atoms differ, the largest is given. An NQR line leaves out the hyperfine field of that order, which would split it.", "The remaining notes are on the crystal's structure and ground state.", "r²SCAN puts the magnetic metals Cr, Fe and Co too low in energy beside many of their compounds, so one that has been made can seem unstable, most of all where that element is among its competing phases.", "r²SCAN can give a metal moments that are too large, or that the real one lacks, and can choose the wrong order."], "caution": "Some of these results are doubtful; see the notes after them.", "values": {"sites": {"V": {"Vzz_1e21_V_per_m2": 0.17, "asymmetry": 0.14, "Vzz_axis": "along c", "isotope": "51V", "quadrupole_coupling_size_MHz": 0.216, "highest_NQR_line_MHz": 0.046}, "Co1": {"Vzz_1e21_V_per_m2": -1.78, "asymmetry": 0.66, "isotope": "59Co", "quadrupole_coupling_size_MHz": 18.0, "highest_NQR_line_MHz": 3.69}, "Co2": {"Vzz_1e21_V_per_m2": -1.69, "asymmetry": 0.5, "isotope": "59Co", "quadrupole_coupling_size_MHz": 17.2, "highest_NQR_line_MHz": 3.59}, "Co3": {"Vzz_1e21_V_per_m2": -1.43, "asymmetry": 0.7, "isotope": "59Co", "quadrupole_coupling_size_MHz": 14.5, "highest_NQR_line_MHz": 2.95}, "Ni1": {"Vzz_1e21_V_per_m2": -2.93, "asymmetry": 0.64, "isotope": "61Ni", "quadrupole_coupling_size_MHz": 11.5, "highest_NQR_line_MHz": 6.1}, "Ni2": {"Vzz_1e21_V_per_m2": -1.67, "asymmetry": 0.1, "isotope": "61Ni", "quadrupole_coupling_size_MHz": 6.55, "highest_NQR_line_MHz": 3.28}}}, "structure": {"cell": {"a": 3.513, "b": 3.565, "c": 6.975}, "sites": [["V", "2q", 0, 0, 0.2499], ["Co", "1b", 0.5, 0, 0], ["Co", "1d", 0.5, 0, 0.5], ["Co", "1e", 0, 0.5, 0], ["Ni", "1g", 0, 0.5, 0.5], ["Ni", "2t", 0.5, 0.5, 0.2497]], "relaxed_in": "r²SCAN", "starting_structure": "a calculated one from the Alexandria database"}, "ground_state": {"method": "r²SCAN", "program": "our DFT code", "energy_above_hull_meV_per_atom": 36, "magnetic_order": "ferrimagnetic"}, "notes_on_the_results": {"notes": ["At V, a coarser mesh of k-points changes the gradient by 6%.", "By Löwdin's projections, V's d orbitals hold 3.96 electrons, and dxy + dx²−y² − (dxz + dyz)/2 − dz² is 0.00, with z along the axis of Vzz. These counts move charge from anions to cations, so they compare only between sites with like neighbours, and to about 0.03 electron. A positive imbalance makes Vzz more positive, but uneven p orbitals, which aren't counted, often outweigh it.", "The gradient at Ni1 and Ni2 is less sure than the known error says. In our repeats of gradients over 0.3 × 10²¹ V/m² that passed our other checks, our DFT code's and VASP's sizes differed by over a quarter at 17 of 48 sites of Ni and 12 of 44 of Ir, against 4% of all others.", "At Co1, Co2, Co3, Ni1 and Ni2, a coarser mesh of k-points may change the gradient by up to a quarter, or by 0.04 × 10²¹ V/m² where it is small."]}, "run_times": {"this_property": ["Our DFT code, r²SCAN single point with electric field gradients, 2 runs (8 atoms, spin-polarised): 1.8 min (2,156 k-points) and 3.3 min (4,536 k-points) on 16 vCPUs.", "Our DFT code, r²SCAN single point (8 atoms, 1,000 k-points, spin-polarised): 57 s on 16 vCPUs (AMD EPYC).", "Together these used 96 vCPU-minutes."]}}